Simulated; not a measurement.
{"formula": "Hf2TiN", "space_group": "Immm", "property": "plasma frequency and Fermi velocity", "method": {"name": "r²SCAN", "program": "The DFT code and BoltzTraP2 26.3.1", "known_error": "In our tests on 28 metals, its plasma frequencies missed the measured ones by 13% in the median and were mostly too high, most of all in the magnets Fe and FeSn, at 1.7 and 2.6 times the measured."}, "notes": ["BoltzTraP2 interpolated the bands from 484 irreducible k-points. The sums over the Fermi surface are at 300 K, without spin–orbit coupling. The plasma frequency is Drude's, unscreened. All electrons are taken to have one mean free path λ, which isn't calculated. Correlations that make electrons heavier are left out."], "structure": {"cell": {"a": 3.268, "b": 4.086, "c": 9.719}, "sites": [["Hf", "4i", 0, 0, 0.3443], ["Ti", "2a", 0, 0, 0], ["N", "2d", 0.5, 0, 0.5]], "relaxed_in": "r²SCAN", "starting_structure": "a calculated one from the Alexandria database"}, "values": {"plasma_frequency_eV": 3.62, "rms_fermi_velocity_1e5_m_per_s": 4.26, "resistivity_times_mean_free_path_1e-16_ohm_m2": 16.6, "lowest_plasma_frequency_eV": 2.85, "highest_plasma_frequency_eV": 4.66, "resistivity_times_mean_free_path_along_best_axis_1e-16_ohm_m2": 9.61, "resistivity_times_mean_free_path_along_worst_axis_1e-16_ohm_m2": 28.8}, "ground_state": {"method": "r²SCAN", "program": "dft", "energy_above_hull_meV_per_atom": 60, "magnetic_order": "none"}, "notes_on_the_results": {"notes": ["The plasma frequency is 4.66 eV along a, 3.09 along c and 2.85 along b, with a root mean square of 3.62. On their own k-mesh, these sums have 0.45 states per eV and atom at the Fermi level.", "The resistivity times λ is 9.61 × 10⁻¹⁶ Ω m² along a, 23.6 along c and 28.8 along b, with a harmonic mean of 16.6."]}, "run_times": {"this_property": ["r²SCAN single point with band energies, 3 runs (4 atoms, 648 k-points): from 9 s (bands at 192 k-points) to 13 s (bands at 484 k-points) on 4 vCPUs (AMD EPYC), summing to 34 s.", "BoltzTraP2, band interpolation and Boltzmann transport, 2 runs (4 atoms, 3 bands): 4 s (192 irreducible k-points) and 5 s (484 irreducible k-points) on 4 vCPUs (AMD EPYC).", "Together these used 2.9 vCPU-minutes."]}}